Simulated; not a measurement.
{"formula": "MnSc3N4", "space_group": "Cmmm", "property": "Bader charges", "method": {"name": "r²SCAN, with Bader's analysis of the density", "program": "our DFT code", "known_error": "In our tests on over 100 crystals, our DFT code's and VASP's mean charges of an element differed by 0.01 e in the median, and by about 0.3 e at most, in perchlorates, where our DFT code's match a calculation with all the electrons."}, "notes": ["A Bader charge is not an oxidation state: in a salt it's usually smaller, and in an alloy it also counts how the atoms share the space.", "Our own script averages the atoms' charges, and gives any maximum of the density on a bond between two like atoms of a non-metal or metalloid to those atoms.", "Electrons between the atoms, as in an electride, count as an atom's unless the density has a maximum there.", "The remaining notes are on the crystal's structure and ground state.", "r²SCAN can give a metal moments that are too large, or that the real one lacks, and can choose the wrong order."], "caution": "The crystal's structure or ground state is in some doubt; see the notes after the results.", "structure": {"cell": {"a": 6.325, "b": 8.639, "c": 3.192}, "sites": [["Mn", "2a", 0, 0, 0], ["Sc", "2b", 0.5, 0, 0], ["Sc", "4f", 0.25, 0.25, 0.5], ["N", "4h", 0.2549, 0, 0.5], ["N", "4i", 0, 0.2394, 0]], "relaxed_in": "r²SCAN", "starting_structure": "a calculated one from the Alexandria database"}, "values": {"mean_charges_e": {"Mn": 1.5, "Sc": 1.88, "N": -1.78}, "mean_basin_volumes_Å3": {"Mn": 8.8, "Sc": 8.5, "N": 13.2}}, "ground_state": {"method": "r²SCAN", "program": "our DFT code", "energy_above_hull_meV_per_atom": 70, "magnetic_order": "antiferromagnetic"}, "notes_on_the_results": {"notes": ["The remaining notes are on the crystal's structure and ground state.", "The ground state's bands, in r²SCAN, touch or overlap only slightly, and that functional can close a real gap."]}, "run_times": {"this_property": ["Our DFT code, r²SCAN single point with Bader charges (16 atoms, 480 k-points, spin-polarised): 29 s on 16 vCPUs (AMD EPYC)."]}}